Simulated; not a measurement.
{"formula": "Sc5MgIr4", "space_group": "P4/mmm", "property": "orbital make-up of the electronic states", "method": {"name": "r²SCAN, with Löwdin's projections of the states", "program": "our DFT code", "known_error": "In our tests on 61 crystals, our DFT code and VASP agreed within 0.05 eV on a centre and 1 point on a share nine times in ten, but another choice of orbitals often changes a share by 10 to 60% of itself, and typically moves a centre by 0.1 eV, or by 0.3 for an early metal's d and 0.7 for a metal's p."}, "notes": ["Our DFT code projects the states on free atoms' orbitals, made orthogonal by Löwdin's method, and our own script averages over energy, so counts and shares are approximate.", "A shell's centre is the mean energy of the middle 80% of its filled states, over all its element's atoms, and its marks are the means around their 10% and 90% points. Its count includes its share of the bonds, so a formally empty shell has one too.", "Energies are from the Fermi level, and states are counted down to −12 eV, or −17 for Sc 3d. A shell may have gaps between its marks, so its centre is a mean and needn't be a level. Weight in a distant band can pull a mark far out, and the centre too.", "Densities of states are of both spins, and are converged to about 5%, except beside narrow peaks and in dips. Those at the Fermi level are averaged over about 0.1 eV, so beside a steep edge they take in its tail.", "The rest of the states lies in shells that aren't named, such as most elements' outer s, or in no orbital, as between the atoms. Most metals' empty p shells aren't projected on, so their neighbours' counts and shares take in part of that weight.", "The d shell of Sc is wide enough to take in part of the neighbours' states, so its weight in the filled states and at the Fermi level can be too high.", "These states are calculated without spin–orbit coupling, which would split Ir 5d."], "caution": "The crystal's structure or ground state is in some doubt; see the notes after the results.", "structure": {"cell": {"a": 3.215, "c": 17.286}, "sites": [["Sc", "1a", 0, 0, 0], ["Sc", "2g", 0, 0, 0.1866], ["Sc", "2g", 0, 0, 0.3722], ["Mg", "1d", 0.5, 0.5, 0.5], ["Ir", "2h", 0.5, 0.5, 0.0938], ["Ir", "2h", 0.5, 0.5, 0.2833]], "relaxed_in": "r²SCAN", "starting_structure": "a calculated one from the Alexandria database"}, "values": {"filled_shells": {"Sc 3d": {"electrons_per_atom": 1.9, "centre_eV": -2.86, "lower_mark_eV": -4.9, "upper_mark_eV": -0.8}, "Ir 5d": {"electrons_per_atom": 8.1, "centre_eV": -3.3, "lower_mark_eV": -4.6, "upper_mark_eV": -2.0}}, "states_at_the_fermi_level_per_eV_per_atom": 0.37, "mean_states_per_eV_per_atom_in_ranges_from_the_fermi_level": {"−1.5 to 0 eV": 0.35, "−0.3 to 0 eV": 0.28, "0 to 0.3 eV": 0.56, "0 to 1.5 eV": 0.86}, "shares_at_the_fermi_level_percent": {"Sc 3d": 39, "Ir 5d": 38, "the rest": 23}, "states_at_the_fermi_level_per_eV_per_atom_of_its_element": {"Sc 3d": 0.29, "Ir 5d": 0.35}}, "ground_state": {"method": "r²SCAN", "program": "our DFT code", "energy_above_hull_meV_per_atom": 31, "magnetic_order": "none"}, "notes_on_the_results": {"notes": ["Within 1.5 eV of the Fermi level the density of states, per eV and atom and averaged over about 0.1 eV, is highest (1.22) at the upper end of that range. Within 1.5 eV of the Fermi level it is lowest (0.20) at −0.45 eV.", "The remaining notes are on the crystal's structure and ground state.", "Started from a learned potential's guess instead, DFT relaxes the crystal into another form, with space group P4/mmm and 18.31 Å³ per atom, which is 6 meV per atom lower, and which the energy above the hull doesn't count."]}, "run_times": {"this_property": ["Our DFT code, r²SCAN single point with density of states (10 atoms, 363 k-points, 1,600-point k-mesh for the density of states): 13 s on 16 vCPUs (AMD EPYC)."]}}